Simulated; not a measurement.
{"series": "Permittivity and gap: perovskite SrZrO₃ with 6 M for Zr in 8 formula units, with its cations in a quasi-random order, stress-free", "what_changes": "M", "about": "These values are gathered from the members' own records, and the series may have further members that aren't given here. A pair of members is compared in the methods that have both. The methods disagree on it if two put it in opposite orders, each by more than any stated margin, and it's otherwise too close to tell if one is within that margin. Signs are counted likewise. A percentage is null where the mean size is within the margin. Agreement between methods doesn't show that they're right.", "quantities": [{"quantity": "1000 over the mean static permittivity", "methods_and_checks": ["DFT in VASP at 0 K, in small ordered cells, from structures that the learned potential PET-MAD proposed. Each functional has its own relaxations. A ferroelectric cell's permittivity is that of one frozen domain. So a dopant or strain that makes it more polar can lower it here, and yet raise it at room temperature, by bringing the Curie point nearer. No such permittivity has a check against measurements. Of the checks against measurements that bear on such cells, r²SCAN+rVV10 passed 2 and missed 1, as the members' records say. It missed the check of changes with doping and alloying. A doped cell is one arrangement in one shape of cell, either of which can decide the sign of a change."], "members": [{"member": "Hf", "note": "As the cell repeats, its remaining Zr atoms form endless rows of sites under 4 Å apart.", "r²SCAN+rVV10": 34.5, "PBEsol": 31.7, "LDA": 34.5}, {"member": "Sn", "note": "As the cell repeats, its remaining Zr atoms form endless rows of sites under 4 Å apart.", "r²SCAN+rVV10": 53.5, "PBEsol": 50.2, "LDA": 54.3}], "agreement": {"margin": 0.6, "all methods": {"on_each_member's_sign": {"agree": 2, "disagree": 0}, "on_each_pair's_order": {"agree": 1, "disagree": 0}}, "PBEsol against r²SCAN+rVV10": {"on_each_member's_sign": {"agree": 2, "disagree": 0}, "on_each_pair's_order": {"agree": 1, "disagree": 0}, "mean_difference": -3.05, "mean_absolute_difference_as_percent_of_the_mean_size": 6.9, "mean_absolute_difference_in_changes_between_members_as_percent_of_their_mean_size": 2.6}, "LDA against r²SCAN+rVV10": {"on_each_member's_sign": {"agree": 2, "disagree": 0}, "on_each_pair's_order": {"agree": 1, "disagree": 0}, "mean_difference": 0.4, "mean_absolute_difference_as_percent_of_the_mean_size": 0.9, "mean_absolute_difference_in_changes_between_members_as_percent_of_their_mean_size": 4.2}}}, {"quantity": "the permittivity between fields of ±1 MV/cm along the most polarisable axis", "methods_and_checks": ["DFT in VASP at 0 K, in small ordered cells, from structures that the learned potential PET-MAD proposed. Each functional has its own relaxations. For such cells it has no check against measurements. A doped cell is one arrangement in one shape of cell, either of which can decide the sign of a change."], "members": [{"member": "Hf", "note": "As the cell repeats, its remaining Zr atoms form endless rows of sites under 4 Å apart.", "r²SCAN+rVV10": 29.8, "PBEsol": 33.5, "LDA": 30.7}, {"member": "Sn", "note": "As the cell repeats, its remaining Zr atoms form endless rows of sites under 4 Å apart.", "r²SCAN+rVV10": 19.6, "PBEsol": 21.4, "LDA": 19.8}], "agreement": {"margin": 0.9, "all methods": {"on_each_member's_sign": {"agree": 2, "disagree": 0}, "on_each_pair's_order": {"agree": 1, "disagree": 0}}, "PBEsol against r²SCAN+rVV10": {"on_each_member's_sign": {"agree": 2, "disagree": 0}, "on_each_pair's_order": {"agree": 1, "disagree": 0}, "mean_difference": 2.75, "mean_absolute_difference_as_percent_of_the_mean_size": 11.1, "mean_absolute_difference_in_changes_between_members_as_percent_of_their_mean_size": 18.6}, "LDA against r²SCAN+rVV10": {"on_each_member's_sign": {"agree": 2, "disagree": 0}, "on_each_pair's_order": {"agree": 1, "disagree": 0}, "mean_difference": 0.55, "mean_absolute_difference_as_percent_of_the_mean_size": 2.2, "mean_absolute_difference_in_changes_between_members_as_percent_of_their_mean_size": 6.9}}}, {"quantity": "the gap, in eV", "methods_and_checks": ["DFT in VASP at 0 K, in small ordered cells, from structures that the learned potential PET-MAD proposed. Each functional has its own relaxations, but for the hybrids and any G₀W₀, which are on the r²SCAN+rVV10 structures. Of the checks against measurements that bear on such cells, HSE06 passed 1 and missed none, as the members' records say. A doped cell is one arrangement in one shape of cell, either of which can decide the sign of a change."], "members": [{"member": "Hf", "note": "As the cell repeats, its remaining Zr atoms form endless rows of sites under 4 Å apart.", "r²SCAN+rVV10": 4.59, "PBEsol": 4.03, "LDA": 4.02, "HSE06": 5.67, "dielectric-dependent hybrid": 6.16}, {"member": "Sn", "note": "As the cell repeats, its remaining Zr atoms form endless rows of sites under 4 Å apart.", "r²SCAN+rVV10": 3.33, "PBEsol": 2.6, "LDA": 2.86, "HSE06": 4.33, "dielectric-dependent hybrid": 4.85}], "agreement": {"margin": 0.02, "all methods": {"on_each_member's_sign": {"agree": 2, "disagree": 0}, "on_each_pair's_order": {"agree": 1, "disagree": 0}}, "PBEsol against r²SCAN+rVV10": {"on_each_member's_sign": {"agree": 2, "disagree": 0}, "on_each_pair's_order": {"agree": 1, "disagree": 0}, "mean_difference": -0.645, "mean_absolute_difference_as_percent_of_the_mean_size": 16.3, "mean_absolute_difference_in_changes_between_members_as_percent_of_their_mean_size": 13.5}, "LDA against r²SCAN+rVV10": {"on_each_member's_sign": {"agree": 2, "disagree": 0}, "on_each_pair's_order": {"agree": 1, "disagree": 0}, "mean_difference": -0.52, "mean_absolute_difference_as_percent_of_the_mean_size": 13.1, "mean_absolute_difference_in_changes_between_members_as_percent_of_their_mean_size": 7.9}, "HSE06 against r²SCAN+rVV10": {"on_each_member's_sign": {"agree": 2, "disagree": 0}, "on_each_pair's_order": {"agree": 1, "disagree": 0}, "mean_difference": 1.04, "mean_absolute_difference_as_percent_of_the_mean_size": 26.3, "mean_absolute_difference_in_changes_between_members_as_percent_of_their_mean_size": 6.3}, "dielectric-dependent hybrid against r²SCAN+rVV10": {"on_each_member's_sign": {"agree": 2, "disagree": 0}, "on_each_pair's_order": {"agree": 1, "disagree": 0}, "mean_difference": 1.54, "mean_absolute_difference_as_percent_of_the_mean_size": 39.0, "mean_absolute_difference_in_changes_between_members_as_percent_of_their_mean_size": 4.0}}}]}